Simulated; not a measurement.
{"formula": "CdSiAsP", "space_group": "Cc", "property": "Seebeck coefficient against doping and temperature", "of": {"carriers": "holes"}, "method": {"name": "Boltzmann equation at a constant relaxation time, on r²SCAN's bands with spin–orbit coupling", "program": "The DFT code and BoltzTraP2 26.3.1", "known_error": "In our only tests with gaps over 1 eV in r²SCAN, on three oxides and TiCoSb, whose gaps reach 2.2 eV, it fell short of all 14 measured coefficients, typically by a third."}, "notes": ["BoltzTraP2 interpolated the bands from 538 k-points that symmetry leaves distinct, and misses further points near the edges by about 1 meV.", "Each mass is that of one parabolic band with as many holes and the same conductivity or Seebeck coefficient.", "The values without an axis are for grains of all orientations side by side. In so low a symmetry the axes are the conductivity's principal ones, which are found anew at each doping and temperature.", "While one sign of carrier conducts, the coefficient depends on how the relaxation time changes with energy, and not on its length. The second set of values has scattering in proportion to the density of states, which in doped crystals missed measurements by more, nearly always falling short, and sometimes had the wrong sign.", "Doping only moves the Fermi level in the static crystal's bands, which is crude at 10²¹ per cm³. Phonon drag and polarons are left out, and whether the crystal can be so doped or so heated isn't calculated.", "The remaining notes are on the crystal's structure and ground state.", "The gap in r²SCAN is typically 20 to 30% too narrow, by our tests."], "caution": "Some of these results are doubtful; see the notes after them.", "values": {"net_doping_per_cm3": [1e+18, 1e+19, 1e+20, 1e+21], "seebeck_coefficient_microvolt_per_K": {"300 K": [376, 201, 108, 76], "600 K": [563, 372, 222, 118], "900 K": [679, 483, 300, 149]}, "seebeck_coefficient_with_scattering_by_density_of_states_microvolt_per_K": {"300 K": [284, 108, 13, -3], "600 K": [413, 221, 66, 0], "900 K": [512, 316, 136, 21]}, "seebeck_coefficient_by_axis_microvolt_per_K": {"best conducting": {"300 K": [367, 192, 92, 55], "600 K": [530, 339, 185, 94], "900 K": [640, 444, 263, 126]}, "second": {"300 K": [397, 222, 122, 78], "600 K": [590, 398, 238, 121], "900 K": [696, 499, 313, 169]}, "third": {"300 K": [379, 205, 139, 96], "600 K": [616, 427, 280, 142], "900 K": [730, 534, 346, 153]}}, "conductivity_over_relaxation_time_1e18_per_ohm_m_s": {"300 K": [0.084, 0.77, 5.8, 39], "600 K": [0.057, 0.56, 4.8, 34], "900 K": [0.04, 0.4, 3.7, 29]}, "conductivity_over_relaxation_time_by_axis_1e18_per_ohm_m_s": {"best conducting": {"300 K": [0.16, 1.4, 9.6, 41], "600 K": [0.093, 0.9, 7.1, 36], "900 K": [0.055, 0.54, 4.8, 30]}, "second": {"300 K": [0.055, 0.53, 4.9, 38], "600 K": [0.046, 0.46, 4.3, 33], "900 K": [0.036, 0.36, 3.4, 28]}, "third": {"300 K": [0.039, 0.36, 2.8, 37], "600 K": [0.033, 0.33, 3.2, 33], "900 K": [0.03, 0.3, 3.0, 28]}}, "undoped_seebeck_coefficient_microvolt_per_K": {"900 K": -221}, "undoped_seebeck_coefficient_with_scattering_by_density_of_states_microvolt_per_K": {"900 K": -479}, "undoped_seebeck_coefficient_by_axis_microvolt_per_K": {"best conducting": {"900 K": -180}, "second": {"900 K": -322}, "third": {"900 K": -151}}, "undoped_conductivity_over_relaxation_time_1e18_per_ohm_m_s": {"900 K": 0.00063}, "undoped_conductivity_over_relaxation_time_by_axis_1e18_per_ohm_m_s": {"best conducting": {"900 K": 0.00072}, "second": {"900 K": 0.00066}, "third": {"900 K": 0.00052}}, "undoped_carriers_of_each_sign_per_cm3": {"900 K": 5900000000000000.0}, "fermi_level_below_the_valence_band_top_eV": {"300 K": [-0.04, 0.03, 0.14, 0.29], "600 K": [-0.17, -0.05, 0.08, 0.26], "900 K": [-0.36, -0.18, 0.01, 0.22]}, "conductivity_mass_in_electron_masses": {"300 K": [0.34, 0.37, 0.49, 0.73], "600 K": [0.49, 0.5, 0.58, 0.83], "900 K": [0.7, 0.71, 0.75, 0.99]}, "seebeck_mass_in_electron_masses": {"300 K": [0.4, 0.45, 0.85, 2.6], "600 K": [0.85, 0.9, 1.2, 2.2], "900 K": [1.4, 1.4, 1.6, 2.0]}, "highest_power_factor_over_relaxation_time_1e10_W_per_m_K2_s": {"300 K": 22, "600 K": 48, "900 K": 63}, "doping_at_that_power_factor_per_cm3": {"300 K": 1e+21, "600 K": 9e+20, "900 K": 9e+20}, "seebeck_coefficient_at_that_power_factor_microvolt_per_K": {"300 K": 76, "600 K": 124, "900 K": 156}, "with_a_coefficient_of_at_least_100_microvolt_per_K": {"highest_power_factor_over_relaxation_time_1e10_W_per_m_K2_s": {"300 K": 8.8}, "doping_at_that_power_factor_per_cm3": {"300 K": 2e+20}, "seebeck_coefficient_at_that_power_factor_microvolt_per_K": {"300 K": 100}}, "gap_of_these_bands_eV": 1.45}, "structure": {"cell": {"a": 8.217, "b": 8.213, "c": 6.694, "beta": 127.05}, "sites": [["Cd", "4a", 0, 0.1332, 0], ["Si", "4a", 0.0128, 0.38, 0.5], ["As", "4a", 0.1545, 0.1443, 0.7493], ["P", "4a", 0.1121, 0.3991, 0.251]], "relaxed_in": "r²SCAN", "starting_structure": "a calculated one from the Open Quantum Materials Database"}, "ground_state": {"method": "r²SCAN", "program": "dft", "energy_above_hull_meV_per_atom": 3, "magnetic_order": "none"}, "notes_on_the_results": {"notes": ["The bands have a gap of 1.45 eV, against a gap of 1.46 eV without spin–orbit coupling.", "Within 0.3 eV of their top, the valence bands have maxima at Γ (one valley), at a point near k = (0.63, 0.6, −0.29) (4 valleys, in one spin–orbit branch, 0.25 eV lower) and at Γ (one valley, 0.28 eV lower). Here k is in the reciprocal axes of the conventional cell. Valleys with a barrier of under 15 meV between them count as one. Where the coupling parts the spins, a valley that is named for a point may lie beside it.", "The undoped values hang on the gap, and the coefficient above all on the assumption that electrons and holes have the same relaxation time. At 900 K they hold only for a perfect crystal, since a real one's defects can outnumber so few carriers. At 300 and 600 K the gap is too wide for the sums to give them.", "The highest power factor is sought among the dopings of 10¹⁷ to 10²¹ per cm³ that give the coefficient the carriers' own sign, and leave the Fermi level within 0.5 eV of the gap. At 300 K it is still rising at one of those limits. At 300 K its coefficient is under 100 μV/K in size, so the carriers' own conduction of heat would leave a poor thermoelectric."]}, "run_times": {"this_property": ["r²SCAN+SOC single point with band energies, 4 runs (8 atoms, 60 k-points): from 13 s (bands at 31 k-points) to 44 s (bands at 231 k-points) on 16 vCPUs (AMD EPYC), summing to 2.0 min.", "BoltzTraP2, band interpolation and Boltzmann transport (8 atoms, 16 bands, 538 irreducible k-points): 39 s on 4 vCPUs (AMD EPYC).", "BoltzTraP2, band interpolation and search for valleys (8 atoms, 16 bands, 538 irreducible k-points): 30 s on 4 vCPUs (AMD EPYC).", "Together these used 36 vCPU-minutes."]}}